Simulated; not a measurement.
{"about": "The threshold displacement energy is the least kinetic energy that one atom of a crystal has to be given for a defect to be left behind. It decides which ions and electrons damage the crystal in plasma etching, ion implantation and electron microscopy, and it depends strongly on the direction of the kick.", "case": "Si, bonded to 4 Si, in Si (diamond structure), kicked in one direction (random direction 16, along [−0.6 1 −0.49], 18° from pointing at a bonded neighbour)", "series": ["Displacing Si, bonded to 4 Si, in Si (diamond structure), as the kick's direction (indexed in cubic axes) changes", "Displacing an atom A, bonded to 4 A, in crystals A of the diamond structure, with the kick's direction fixed (random direction 16, along [−0.6 1 −0.49], 18° from pointing at a bonded neighbour), as the crystal changes"], "method": "Born–Oppenheimer molecular dynamics in r²SCAN, in VASP (plane waves to 300 eV, the PAW files Si, one mean-value k-point, no spin, and Gaussian smearing of 0.1 eV), in a cell of 144 atoms at the lattice constants of r²SCAN. One atom of the relaxed crystal is given the kick, and our own velocity Verlet integrator moves the atoms on VASP's forces. Friction on the half of the atoms that lie farthest from the kick stands in for the rest of the crystal. A trajectory ends once every atom is back on a site of its own element, though not necessarily its first one, or once the damage has stopped changing. In this crystal the damage was watched for twice as long as in others, and wasn't relaxed, so it's read from the last, warm frame. Its thresholds may therefore be too low. In a test with a classical potential, 2 of the 18 vacancies that this rule found healed when they were relaxed, and one became a bond defect. In this crystal's own trajectories, some damage healed only after 0.6 to 1.2 ps, but all 16 of the thresholds' pairs that were followed to about 3 ps lasted. The kick is raised in strides of 20%, or more while no atom gets far, and the first stride that leaves damage is halved. Where an atom first went over 1.8 bonds and came back, at under two thirds of the threshold, the kicks 9.5% on either side are tried too.", "limits": "The nuclei are classical and start at rest, with no thermal or zero-point motion, which would blur the threshold. The electrons stay in their lowest state without spin, so excited states and doping play no part. The cell as a whole is neutral, though a vacancy and an interstitial in it can take opposite charges. Damage counts as lasting if it's still there at the end, however small the barrier to its healing, so much of it may not survive at room temperature. A stronger kick doesn't always leave more damage, and a narrow window of damage can be missed between the kicks that were tried, or below them.", "tests_of_the_method": "The cell's size, the friction and the rules for ending a trajectory were tested without DFT, on 180 thresholds in eight classical models of Si, diamond, SiC, GaN, CdTe, quartz and MgO, against longer runs in cells of about 4,000 atoms with no friction, and with the damage relaxed in both. Of the thresholds for any damage, 60% were the same and 86% within 20%, but 8% differed by over a factor of 1.5, and those for a vacancy and an interstitial did about as well. In the same models a search in steps of 9.5% found a lower window of damage in a tenth of the cases, a median 30% lower. The PAW files' errors at short range are from two free atoms' energy in r²SCAN, in VASP at 400 eV, less that with all electrons, in PySCF. Of 24 relaxed vacancy–interstitial pairs that were drawn at random (in Al2O3, AlN, GaAs, Ge, MgO, Si3N4, SiC, SiGe, SiO2), and run for 0.5 ps at about 250 K, 24 lasted. ", "lab_check": "In tetrahedral semiconductors this method passed its check against measurements. It sets r²SCAN's least threshold for a vacancy and an interstitial, over 10 to 16 directions, against one study's least threshold for each atom, as measured by irradiation with electrons: Si in Si, 10.4 against 12.9 eV (−19%, Loferski and Rappaport, Phys. Rev. 111, 432 (1958)); Ge in Ge, 9.52 against 14.5 eV (−34%, Loferski and Rappaport, Phys. Rev. 111, 432 (1958)); C in diamond, 31.1 against 35 eV (−11%, Phys. Rev. B 14, 3690 (1976)); C in SiC (3C), 18 against 21 eV (−14%, Limoge, C. R. Physique 9, 370 (2008)); As in GaAs, 10.4 against 10 eV (+4%, Barry et al., IEEE Trans. Nucl. Sci. 37, 1726 (1990)); P in InP, 10.4 against 8 eV (+30%, Massarani and Bourgoin, Phys. Rev. B 34, 2470 (1986)); Ga in GaN, 23.7 against 19 eV (+25%, IEEE Trans. Nucl. Sci. (2002)). The median error is 19%, against a pass mark of 25%. Of the 13 pairs whose measured values differ by a factor of 1.5 or more, 11 are in the right order, against a mark of 80%, and the error in their log ratios is 32% of those ratios' size, against a mark of 50%. Our rule for an empty site was changed after InP's first results had been seen. That is 7 of the 14 atoms that were planned, and the rest were left out for their cost and their little use in chips. Indium in InP wasn't among them, as its two measurements disagree (3 to 4 eV, and 6.7), but our 10.4 eV is at least 55% over both, and with 6.7 the pairs' order would just miss its mark. Our damage may be among any element and has to last only a picosecond or less, whereas a measurement is put down to one element, and sees only defects that last far longer.", "crystal_in_r²SCAN": {"name": "Si (diamond structure)", "axes_in_which_directions_are_indexed_Å": {"a": [5.44, 0.0, 0.0], "b": [0.0, 5.44, 0.0], "c": [0.0, 0.0, 5.44]}, "volume_per_atom_Å³": 20.12, "masses_Da": {"Si": 28.08}, "shortest_distance_between_the_supercell's_images_Å": 15.9, "the_struck_atom's_bonds_Å": {"Si": [2.36, 2.36, 2.36, 2.36]}, "the_struck_atom's_Bader_charge": 0.0, "mean_Bader_charges": {"Si": 0.0}}, "direction": {"name": "random direction 16, along [−0.6 1 −0.49], 18° from pointing at a bonded neighbour", "unit_vector": [-0.474, 0.792, -0.386], "atoms_near_its_line": [{"element": "Si", "ahead_Å": 2.25, "aside_Å": 0.71}, {"element": "Si", "ahead_Å": 3.2, "aside_Å": 2.13}, {"element": "Si", "ahead_Å": 3.44, "aside_Å": 1.72}]}, "threshold_displacement_energy_in_r²SCAN": {"for_any_lasting_damage": {"eV": 13.7, "between_eV": [13.1, 14.3]}, "for_a_vacancy_and_an_interstitial": {"eV": 13.7, "between_eV": [13.1, 14.3]}, "about": "Each is the middle of the two kicks that it lies between. The second needs an empty site: one that is left over when as many sites as possible are each given an atom of their own, within 0.8 of their shortest bond, or 0.65 for an atom of another element that has a nearer site. Since this crystal's frames are warm, the atom that started on a site also fills it from within a whole bond, if it's on no other site. The second is usually sought up to three times the first, or 153 eV. The first also counts switched bonds and swapped atoms. Either counts damage among any of the crystal's elements, and not only the struck one."}, "kicks_tried_in_r²SCAN": [{"kick_eV": 6.91, "outcome": "no damage: the crystal healed", "farthest_move_of_the_struck_atom_Å": 0.84, "most_kinetic_energy_of_another_atom_eV": 3.6, "fs": 157, "steps": 49, "drift_in_energy_as_percent_of_the_kick": -0.2}, {"kick_eV": 8.29, "outcome": "no damage: the crystal healed", "farthest_move_of_the_struck_atom_Å": 0.92, "most_kinetic_energy_of_another_atom_eV": 4.3, "fs": 170, "steps": 55, "drift_in_energy_as_percent_of_the_kick": -0.4}, {"kick_eV": 9.95, "outcome": "no damage: the crystal healed", "farthest_move_of_the_struck_atom_Å": 1.02, "most_kinetic_energy_of_another_atom_eV": 5.2, "fs": 183, "steps": 61, "drift_in_energy_as_percent_of_the_kick": -0.5}, {"kick_eV": 11.9, "outcome": "no damage: the crystal healed", "farthest_move_of_the_struck_atom_Å": 1.16, "most_kinetic_energy_of_another_atom_eV": 6.4, "fs": 233, "steps": 76, "drift_in_energy_as_percent_of_the_kick": -0.5}, {"kick_eV": 13.1, "outcome": "no damage: the crystal healed", "farthest_move_of_the_struck_atom_Å": 1.26, "most_kinetic_energy_of_another_atom_eV": 7.1, "fs": 311, "steps": 98, "drift_in_energy_as_percent_of_the_kick": -0.5}, {"kick_eV": 14.3, "outcome": "damage (empty sites: 1 Si; atoms midway into an empty site, as part of a split vacancy: 1 Si; atoms between sites or sharing one: 1 Si)", "farthest_move_of_the_struck_atom_Å": 1.39, "most_kinetic_energy_of_another_atom_eV": 7.8, "fs": 556, "steps": 134, "drift_in_energy_as_percent_of_the_kick": -0.5}], "course_of_the_weakest_damaging_kick_in_r²SCAN": {"kick_eV": 14.3, "columns": ["fs", "the struck atom's distance from its site, Å", "its kinetic energy, eV", "the cell's potential energy, eV"], "rows": [[3.43, 0.34, 13.29, 0.99], [5.82, 0.56, 11.04, 3.12], [8.52, 0.77, 7.18, 6.27], [12.06, 0.97, 3.07, 7.36], [17.61, 1.12, 1.92, 4.36], [25.41, 1.24, 1.3, 5.42], [37.55, 1.36, 0.2, 7.98], [55.81, 1.37, 0.4, 10.19]], "highest_potential_energy": {"eV": 11.73, "as_percent_of_the_kick": 82, "fs": 83.8, "the_struck_atom's_distance_from_its_site_Å": 1.14}, "most_kinetic_energy_of_another_atom": {"element": "Si", "eV": 7.8, "fs": 19.2}, "closest_approaches_Å": {"Si–Si": 1.67}, "error_of_the_PAW_files_for_two_free_atoms_that_close_as_percent_of_the_kick": {"Si–Si": -0.4}}, "what_it_leaves_in_r²SCAN": {"kick_eV": 14.3, "the_struck_atom_ends": "in the middle of a split vacancy, 1.2 Å from its start", "empty_sites": [{"element": "Si", "from_the_struck_atom's_site_Å": 2.36}], "atoms_out_of_place": 2, "those_atoms": [{"atom": "another Si (number 15)", "moved_Å": 4.67, "nearest_site": "Si", "from_that_site_Å": 2.24, "from_the_nearest_empty_site_or_its_periodic_image_Å": 4.67, "neighbours_Å": [["Si", 2.39], ["Si", 2.44], ["Si", 2.46], ["Si", 2.51], ["Si", 2.69], ["Si", 2.7], ["Si", 2.73]]}, {"atom": "the struck Si (number 0)", "moved_Å": 1.18, "nearest_site": "Si", "from_that_site_Å": 1.18, "from_the_nearest_empty_site_or_its_periodic_image_Å": 1.2, "neighbours_Å": [["Si", 2.52], ["Si", 2.54], ["Si", 2.55], ["Si", 2.59], ["Si", 2.68], ["Si", 2.69]], "note": "It's the middle of a split vacancy."}], "atoms_that_took_a_like_atom's_site": 0}, "energies_by_method": {"about": "Single points in VASP, without spin, on the r²SCAN structures from the kick of 14.3 eV, each less the perfect cell's energy in the same method. They show how far the methods agree on the energies behind the threshold, and aren't thresholds themselves.", "potential_energy_of_its_highest_frame": {"r²SCAN": {"eV": 11.73}, "PBEsol": {"eV": 9.98, "percent_over_r²SCAN": -14.9}, "RPBE": {"eV": 10.58, "percent_over_r²SCAN": -9.8}, "HSE06": {"eV": 12.12, "percent_over_r²SCAN": 3.3}, "with_other_settings": {"r²SCAN on four k-points": {"eV": 11.63, "percent_over_r²SCAN": -0.9}, "r²SCAN at 500 eV, with the PAW files Si_GW": {"eV": 11.65, "percent_over_r²SCAN": -0.7}}, "the_methods_agree_on_its_sign": true}}, "projectiles_from_r²SCAN's_threshold_for_any_damage": {"about": "The least energy with which each could hand a free atom of this element 13.7 eV, in one head-on collision. These aren't a real ion's thresholds: it loses energy on its way in and pushes on several atoms at once, but in a compound can hand on more by way of another element's atom.", "ions_eV": {"H": 102.0, "He": 31.4, "B": 17.1, "F": 14.2, "Ar": 14.1, "As": 17.3, "Xe": 23.6}, "electron_keV": 153.0}, "further_tests": ["When the r²SCAN trajectory of the kick of 14.3 eV was followed further, the crystal still had a vacancy after 2.8 ps."], "structures": {"about": "Lengths are in Å, positions are Cartesian, and atoms are counted from 0.", "primitive_cell": {"symbols": ["Si", "Si"], "cell": [[0.0, 2.72, 2.72], [2.72, 0.0, 2.72], [2.72, 2.72, 0.0]], "positions": [[4.0801, 4.0801, 4.0801], [0.0, 0.0, 0.0]]}, "struck_atom_of_the_primitive_cell": 0, "supercell_in_primitive_vectors": [[-5, 2, 2], [-2, 5, -1], [-1, -2, -2]], "struck_atom_of_the_supercell": {"number": 0, "starts_at": [12.24, -17.68, -4.08]}, "supercell_after_the_kick_of_14.3_eV": {"symbols": ["Si", "Si", "Si", "Si", "Si", "Si", "Si", "Si", "Si", "Si", "Si", "Si", "Si", "Si", "Si", "Si", "Si", "Si", "Si", "Si", "Si", "Si", "Si", "Si", "Si", "Si", "Si", "Si", "Si", "Si", "Si", "Si", "Si", "Si", "Si", "Si", "Si", "Si", "Si", "Si", "Si", "Si", "Si", "Si", "Si", "Si", "Si", "Si", "Si", "Si", "Si", "Si", "Si", "Si", "Si", "Si", "Si", "Si", "Si", "Si", "Si", "Si", "Si", "Si", "Si", "Si", "Si", "Si", "Si", "Si", "Si", "Si", "Si", "Si", "Si", "Si", "Si", "Si", "Si", "Si", "Si", "Si", "Si", "Si", "Si", "Si", "Si", "Si", "Si", "Si", "Si", "Si", "Si", "Si", "Si", "Si", "Si", "Si", "Si", "Si", "Si", "Si", "Si", "Si", "Si", "Si", "Si", "Si", "Si", "Si", "Si", "Si", "Si", "Si", "Si", "Si", "Si", "Si", "Si", "Si", "Si", "Si", "Si", "Si", "Si", "Si", "Si", "Si", "Si", "Si", "Si", "Si", "Si", "Si", "Si", "Si", "Si", "Si", "Si", "Si", "Si", "Si", "Si", "Si"], "cell": [[10.8802, -8.1601, -8.1601], [10.8802, -8.1601, 8.1601], [-10.8802, -8.1601, -8.1601]], "positions": [[11.47, -16.99, -4.63], [8.13, -21.78, -8.15], [17.68, -14.97, -1.33], [13.31, -18.72, -5.52], [6.72, -12.22, -9.6], [2.71, -16.31, -13.58], [9.53, -12.21, -6.8], [5.45, -16.32, -10.84], [9.82, -15.21, -3.92], [5.47, -19.03, -8.17], [12.28, -12.32, -4.11], [8.34, -16.39, -7.97], [12.29, -15.0, -1.41], [8.18, -19.08, -5.47], [15.0, -12.22, -1.34], [8.2, -13.71, -8.23], [17.74, -9.45, -1.28], [13.63, -13.6, -5.54], [17.67, -12.25, 1.36], [13.34, -16.32, -3.04], [20.68, -9.56, 1.69], [16.27, -13.65, -2.67], [3.93, -9.37, -9.68], [0.01, -13.51, -13.57], [6.78, -9.48, -6.82], [2.72, -13.49, -10.92], [9.54, -6.76, -6.78], [5.3, -10.73, -11.0], [6.85, -12.32, -4.08], [2.7, -16.3, -8.17], [9.48, -9.57, -4.08], [5.46, -13.64, -8.19], [12.23, -6.75, -4.09], [8.09, -10.83, -8.27], [9.6, -12.25, -1.32], [5.42, -16.41, -5.41], [12.21, -9.48, -1.39], [8.37, -13.71, -5.33], [14.92, -6.78, -1.4], [10.94, -10.85, -5.4], [12.28, -12.25, 1.33], [8.14, -16.29, -2.65], [14.94, -9.53, 1.32], [10.95, -13.58, -2.63], [17.75, -6.86, 1.5], [13.58, -10.92, -2.71], [17.72, -9.53, 4.1], [13.62, -13.64, -0.03], [1.42, -9.61, -6.8], [-2.72, -13.59, -10.85], [4.08, -6.76, -6.77], [0.08, -10.59, -11.03], [4.13, -9.54, -4.06], [0.0, -13.55, -8.17], [6.83, -6.81, -4.08], [2.83, -10.87, -8.18], [9.54, -4.0, -4.0], [5.36, -8.12, -8.2], [6.8, -9.58, -1.39], [2.72, -13.59, -5.43], [9.53, -6.78, -1.35], [5.51, -10.9, -5.44], [12.25, -3.95, -1.38], [8.18, -8.16, -5.46], [6.8, -12.27, 1.33], [2.71, -16.32, -2.69], [9.49, -9.49, 1.39], [5.45, -13.66, -2.76], [12.23, -6.78, 1.36], [8.18, -10.96, -2.68], [15.04, -4.1, 1.38], [10.84, -8.12, -2.76], [12.24, -9.52, 4.1], [8.17, -13.64, -0.02], [14.96, -6.84, 4.06], [10.9, -10.82, 0.05], [17.63, -6.8, 6.85], [13.61, -10.88, 2.73], [-1.32, -6.84, -6.8], [-5.47, -10.88, -10.89], [1.39, -6.8, -4.1], [-2.77, -10.89, -8.13], [4.08, -4.09, -4.08], [0.1, -8.2, -8.17], [1.36, -9.59, -1.31], [-2.77, -13.58, -5.4], [4.05, -6.82, -1.42], [-0.03, -10.9, -5.43], [6.74, -4.07, -1.35], [2.75, -8.2, -5.44], [9.53, -1.38, -1.35], [5.47, -5.44, -5.41], [4.08, -9.48, 1.32], [-0.01, -13.61, -2.75], [6.77, -6.79, 1.33], [2.73, -10.89, -2.71], [9.48, -4.1, 1.37], [5.48, -8.18, -2.72], [6.81, -9.5, 4.04], [2.7, -13.57, 0.0], [9.5, -6.81, 4.08], [5.42, -10.87, 0.01], [12.24, -4.06, 4.1], [8.15, -8.17, -0.04], [12.22, -6.78, 6.8], [8.16, -10.91, 2.72], [14.98, -4.12, 6.76], [10.87, -8.16, 2.73], [-1.33, -4.08, -4.08], [-5.49, -8.15, -8.13], [-1.19, -6.9, -1.34], [-5.45, -10.93, -5.38], [1.39, -4.16, -1.32], [-2.76, -8.13, -5.44], [4.06, -1.38, -1.35], [0.02, -5.44, -5.44], [1.31, -7.06, 1.65], [-2.74, -10.8, -2.67], [4.14, -4.08, 1.35], [0.1, -8.24, -2.76], [6.74, -1.37, 1.41], [2.7, -5.43, -2.76], [4.02, -6.8, 4.05], [-0.08, -10.91, 0.01], [6.77, -4.07, 4.19], [2.7, -8.12, 0.0], [9.49, -1.33, 4.07], [5.4, -5.46, -0.04], [9.47, -4.09, 6.79], [5.41, -8.13, 2.7], [12.25, -4.02, 9.5], [8.16, -8.15, 5.44], [-1.32, -1.35, -1.41], [-5.52, -5.32, -5.41], [1.38, -1.36, 1.33], [-2.75, -5.43, -2.76], [4.05, 1.41, 1.39], [0.03, -2.77, -2.7], [4.08, -1.37, 4.11], [0.13, -5.51, 0.2], [6.72, 1.39, 4.07], [2.75, -2.76, 0.0], [3.89, 4.3, 3.97], [-0.01, 0.02, -0.01]]}}, "run_times": ["r²SCAN relaxation of the crystal's own cell in VASP (2 atoms): 25 s on 16 vCPUs (AMD EPYC).", "r²SCAN relaxation in VASP (144 atoms): 186 s on 32 vCPUs (AMD EPYC).", "a leg of a r²SCAN trajectory in VASP, 7 runs (144 atoms): 330 to 3,651 s each on 32 vCPUs (AMD EPYC, Intel Xeon).", "single points in VASP (r²SCAN, PBEsol, RPBE), 2 runs (144 atoms): 142 to 143 s each on 32 vCPUs (AMD EPYC, Intel Xeon).", "single point in VASP (r²SCAN), 4 runs (144 atoms): 173 to 266 s each on 32 vCPUs (AMD EPYC, Intel Xeon).", "single points in VASP (r²SCAN, HSE06), 2 runs (144 atoms): 1,165 to 1,263 s each on 32 vCPUs (AMD EPYC).", "r²SCAN single point in VASP, with Bader's charges by critic2 (144 atoms): 74 s on 32 vCPUs (AMD EPYC)."]}